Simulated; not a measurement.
{"material": "amorphous Al₀.₅Ta₀.₅O₁.₄₅N₀.₃₆ on GaN", "family": "amorphous insulators on GaN and silicon carbide", "design": {"channel": "GaN", "host": "Al", "guest": "Ta", "share": 0.5, "nitrogen": 0.2}, "what": "one periodic stack of amorphous Al₀.₅Ta₀.₅O₁.₄₅N₀.₃₆ and GaN(0001), with two interfaces", "formula": "Al20Ga120Ta20H18N136O65", "method": "Quenched from the melt with the learned potential PET-MAD, and partly relaxed in r²SCAN with the channel's inner planes held. The barriers use this stack's line-up, HSE06 edges for the channel, and dielectric-dependent PBE0 edges for the vibrating glass. The channel is two mirrored halves, whose backs are capped with hydrogen and face each other across a gap.", "check_against_measurements": {"summary": "Barriers for holes were compared with 18 photoemission values from three groups, mostly of simple oxides on GaN. A change of insulator within one group's values was 0.63 eV off, against 1.03 eV for predicting no change, but among the metal oxides alone it was hardly better than predicting no change. Barriers for electrons failed the same check (1.6 eV off, no better than no change), and oxynitrides, the interface's own dipole and the other properties are unchecked.", "properties": {"barrier for holes": {"bar": "missed, with an error in a change of 0.63 eV, where 0.5 was allowed and predicting no change gives 1.03", "least_change_taken_as_resolved": "0.65 eV"}}, "failed": {"barrier for electrons": "an error in a change of 1.63 eV, against a bar of 0.50 and 1.60 for predicting no change"}}, "caveats": ["The hybrid's gaps of these glasses can miss those of real films by about 2 eV either way. Silica's is 9.9 eV against a measured 8.9 (Afanas'ev and Stesmans, 2000), and MgO's barriers on GaN are 2.3 eV for holes and 0.1 for electrons, against a measured 1.2 and 2.8 (Supardan and colleagues, 2019)."], "caution": "Some of these results are doubtful; see the notes after them.", "against_photoemission": "This very pair wasn't compared. In the check's Al₂O₃ on GaN, the insulator's conduction edge over the channel's valence edge is 0.13 eV above the median of 3 series of measurements (whose values span 0.8 eV), and the barrier for holes is within 0.1 eV of the median of 2 series of measurements (whose values span 0.8 eV). In the check's Al₀.₆₄Ti₀.₃₆O₁.₆₈ on GaN, the insulator's conduction edge over the channel's valence edge is 1.55 eV above one group's measured value, and the barrier for holes is 0.66 eV above one group's measured value. In the check's Ta₂O₅ on GaN, the insulator's conduction edge over the channel's valence edge is 0.78 eV above one group's measured value, and the barrier for holes is 0.44 eV above one group's measured value. Nitrogen moves the valence edge, and this design may miss by another amount.", "quench_ps": 13.8, "barriers_ev": {"electrons": 1.138, "holes": 0.48}, "r2scan_gap_at_one_k_point_ev": 1.877, "largest_force_left_ev_angstrom": 0.065, "structure_from_learned_potential": {"lattice_angstrom": [[9.567, 5.524, 0.0], [-9.567, 5.524, 0.0], [0.0, 0.0, 45.677]], "sites_fractional": [["Ga", 0.9993, 0.51, 0.6127], ["Ga", 0.1645, 0.8456, 0.6108], ["Ga", 0.9972, 0.0062, 0.6134], ["Ga", 0.1657, 0.342, 0.614], ["Ga", 0.3298, 0.6688, 0.6129], ["Ga", 0.3316, 0.1728, 0.6154], ["Ga", 0.4939, 0.4996, 0.6152], ["Ga", 0.6624, 0.8325, 0.6146], ["Ga", 0.4971, 0.0017, 0.6173], ["Ga", 0.6629, 0.332, 0.6128], ["Ga", 0.8239, 0.6648, 0.6168], ["Ga", 0.8282, 0.1698, 0.6142], ["N", 0.1662, 0.6767, 0.5988], ["N", 0.3353, 0.0093, 0.6003], ["N", 0.1657, 0.173, 0.6003], ["N", 0.3305, 0.5033, 0.5994], ["N", 0.4987, 0.8361, 0.6003], ["N", 0.4969, 0.3346, 0.6003], ["N", 0.6613, 0.666, 0.6008], ["N", 0.8286, 0.9999, 0.6005], ["N", 0.6614, 0.1647, 0.6], ["N", 0.8285, 0.5025, 0.6004], ["N", 0.9905, 0.8345, 0.6008], ["N", 0.9976, 0.3408, 0.6002], ["Ga", 0.1671, 0.6677, 0.5567], ["Ga", 0.3354, 0.0023, 0.5576], ["Ga", 0.1673, 0.1678, 0.5575], ["Ga", 0.3333, 0.5003, 0.5572], ["Ga", 0.5002, 0.8343, 0.5578], ["Ga", 0.4992, 0.3333, 0.5576], ["Ga", 0.6659, 0.6664, 0.558], ["Ga", 0.8322, 0.9995, 0.5576], ["Ga", 0.6656, 0.1655, 0.5576], ["Ga", 0.8326, 0.5006, 0.5575], ["Ga", 0.9976, 0.8327, 0.5575], ["Ga", 0.9998, 0.3342, 0.5575], ["N", 0.0, 0.5, 0.5434], ["N", 0.1667, 0.8333, 0.5434], ["N", 0.0, 0.0, 0.5434], ["N", 0.1667, 0.3333, 0.5434], ["N", 0.3333, 0.6667, 0.5434], ["N", 0.3333, 0.1667, 0.5434], ["N", 0.5, 0.5, 0.5434], ["N", 0.6667, 0.8333, 0.5434], ["N", 0.5, 0.0, 0.5434], ["N", 0.6667, 0.3333, 0.5434], ["N", 0.8333, 0.6667, 0.5434], ["N", 0.8333, 0.1667, 0.5434], ["Ga", 0.0, 0.5, 0.5005], ["Ga", 0.1667, 0.8333, 0.5005], ["Ga", 0.0, 0.0, 0.5005], ["Ga", 0.1667, 0.3333, 0.5005], ["Ga", 0.3333, 0.6667, 0.5005], ["Ga", 0.3333, 0.1667, 0.5005], ["Ga", 0.5, 0.5, 0.5005], ["Ga", 0.6667, 0.8333, 0.5005], ["Ga", 0.5, 0.0, 0.5005], ["Ga", 0.6667, 0.3333, 0.5005], ["Ga", 0.8333, 0.6667, 0.5005], ["Ga", 0.8333, 0.1667, 0.5005], ["N", 0.1667, 0.6667, 0.4865], ["N", 0.3333, 1.0, 0.4865], ["N", 0.1667, 0.1667, 0.4865], ["N", 0.3333, 0.5, 0.4865], ["N", 0.5, 0.8333, 0.4865], ["N", 0.5, 0.3333, 0.4865], ["N", 0.6667, 0.6667, 0.4865], ["N", 0.8333, 1.0, 0.4865], ["N", 0.6667, 0.1667, 0.4865], ["N", 0.8333, 0.5, 0.4865], ["N", 0.0, 0.8333, 0.4865], ["N", 1.0, 0.3333, 0.4865], ["Ga", 0.1667, 0.6667, 0.4437], ["Ga", 0.3333, 1.0, 0.4437], ["Ga", 0.1667, 0.1667, 0.4437], ["Ga", 0.3333, 0.5, 0.4437], ["Ga", 0.5, 0.8333, 0.4437], ["Ga", 0.5, 0.3333, 0.4437], ["Ga", 0.6667, 0.6667, 0.4437], ["Ga", 0.8333, 1.0, 0.4437], ["Ga", 0.6667, 0.1667, 0.4437], ["Ga", 0.8333, 0.5, 0.4437], ["Ga", 0.0, 0.8333, 0.4437], ["Ga", 1.0, 0.3333, 0.4437], ["N", 0.0, 0.5, 0.4297], ["N", 0.1667, 0.8333, 0.4297], ["N", 0.0, 0.0, 0.4297], ["N", 0.1667, 0.3333, 0.4297], ["N", 0.3333, 0.6667, 0.4297], ["N", 0.3333, 0.1667, 0.4297], ["N", 0.5, 0.5, 0.4297], ["N", 0.6667, 0.8333, 0.4297], ["N", 0.5, 0.0, 0.4297], ["N", 0.6667, 0.3333, 0.4297], ["N", 0.8333, 0.6667, 0.4297], ["N", 0.8333, 0.1667, 0.4297], ["Ga", 0.0, 0.5, 0.3868], ["Ga", 0.1667, 0.8333, 0.3868], ["Ga", 0.0, 0.0, 0.3868], ["Ga", 0.1667, 0.3333, 0.3868], ["Ga", 0.3333, 0.6667, 0.3868], ["Ga", 0.3333, 0.1667, 0.3868], ["Ga", 0.5, 0.5, 0.3868], ["Ga", 0.6667, 0.8333, 0.3868], ["Ga", 0.5, 0.0, 0.3868], ["Ga", 0.6667, 0.3333, 0.3868], ["Ga", 0.8333, 0.6667, 0.3868], ["Ga", 0.8333, 0.1667, 0.3868], ["N", 0.1667, 0.6667, 0.3728], ["N", 0.3333, 1.0, 0.3728], ["N", 0.1667, 0.1667, 0.3728], ["N", 0.3333, 0.5, 0.3728], ["N", 0.5, 0.8333, 0.3728], ["N", 0.5, 0.3333, 0.3728], ["N", 0.6667, 0.6667, 0.3728], ["N", 0.8333, 1.0, 0.3728], ["N", 0.6667, 0.1667, 0.3728], ["N", 0.8333, 0.5, 0.3728], ["N", 0.0, 0.8333, 0.3728], ["N", 1.0, 0.3333, 0.3728], ["H", 0.3333, 1.0, 0.3505], ["H", 0.1667, 0.1667, 0.3505], ["H", 0.3333, 0.5, 0.3505], ["H", 0.5, 0.8333, 0.3505], ["H", 0.6667, 0.6667, 0.3505], ["H", 0.6667, 0.1667, 0.3505], ["H", 0.8333, 0.5, 0.3505], ["H", 0.0, 0.8333, 0.3505], ["H", 1.0, 0.3333, 0.3505], ["Ga", 0.0041, 0.5031, 0.0007], ["Ga", 0.1716, 0.8372, 0.0007], ["Ga", 0.0016, 0.0019, 0.0012], ["Ga", 0.1685, 0.3324, 0.0022], ["Ga", 0.3358, 0.6692, 0.0016], ["Ga", 0.337, 0.1706, 0.0012], ["Ga", 0.5009, 0.5008, 0.9995], ["Ga", 0.6687, 0.8404, 0.0004], ["Ga", 0.5049, 0.0022, 0.0009], ["Ga", 0.6671, 0.3333, 0.9977], ["Ga", 0.8361, 0.6677, 0.9989], ["Ga", 0.839, 0.1728, 0.999], ["N", 0.1689, 0.6695, 0.0143], ["N", 0.3385, 0.0039, 0.014], ["N", 0.1682, 0.1663, 0.0154], ["N", 0.3345, 0.5003, 0.0144], ["N", 0.5023, 0.8349, 0.015], ["N", 0.5038, 0.337, 0.0138], ["N", 0.6694, 0.6703, 0.0126], ["N", 0.8362, 0.0054, 0.0145], ["N", 0.6716, 0.1711, 0.0138], ["N", 0.8349, 0.5016, 0.0125], ["N", 0.002, 0.8333, 0.0138], ["N", 0.003, 0.3364, 0.0146], ["Ga", 0.1667, 0.667, 0.057], ["Ga", 0.3344, 0.0008, 0.0569], ["Ga", 0.1668, 0.1664, 0.0575], ["Ga", 0.3338, 0.4999, 0.0571], ["Ga", 0.5006, 0.8336, 0.0573], ["Ga", 0.5011, 0.3341, 0.0566], ["Ga", 0.6672, 0.6672, 0.0562], ["Ga", 0.8335, 0.0011, 0.0569], ["Ga", 0.6679, 0.1678, 0.0564], ["Ga", 0.8329, 0.4999, 0.0561], ["Ga", 0.9999, 0.8331, 0.0567], ["Ga", 0.9998, 0.3332, 0.0571], ["N", 0.0, 0.5, 0.0709], ["N", 0.1667, 0.8333, 0.0709], ["N", 0.0, 0.0, 0.0709], ["N", 0.1667, 0.3333, 0.0709], ["N", 0.3333, 0.6667, 0.0709], ["N", 0.3333, 0.1667, 0.0709], ["N", 0.5, 0.5, 0.0709], ["N", 0.6667, 0.8333, 0.0709], ["N", 0.5, 0.0, 0.0709], ["N", 0.6667, 0.3333, 0.0709], ["N", 0.8333, 0.6667, 0.0709], ["N", 0.8333, 0.1667, 0.0709], ["Ga", 0.0, 0.5, 0.1137], ["Ga", 0.1667, 0.8333, 0.1137], ["Ga", 0.0, 0.0, 0.1137], ["Ga", 0.1667, 0.3333, 0.1137], ["Ga", 0.3333, 0.6667, 0.1137], ["Ga", 0.3333, 0.1667, 0.1137], ["Ga", 0.5, 0.5, 0.1137], ["Ga", 0.6667, 0.8333, 0.1137], ["Ga", 0.5, 0.0, 0.1137], ["Ga", 0.6667, 0.3333, 0.1137], ["Ga", 0.8333, 0.6667, 0.1137], ["Ga", 0.8333, 0.1667, 0.1137], ["N", 0.1667, 0.6667, 0.1277], ["N", 0.3333, 1.0, 0.1277], ["N", 0.1667, 0.1667, 0.1277], ["N", 0.3333, 0.5, 0.1277], ["N", 0.5, 0.8333, 0.1277], ["N", 0.5, 0.3333, 0.1277], ["N", 0.6667, 0.6667, 0.1277], ["N", 0.8333, 1.0, 0.1277], ["N", 0.6667, 0.1667, 0.1277], ["N", 0.8333, 0.5, 0.1277], ["N", 0.0, 0.8333, 0.1277], ["N", 1.0, 0.3333, 0.1277], ["Ga", 0.1667, 0.6667, 0.1706], ["Ga", 0.3333, 1.0, 0.1706], ["Ga", 0.1667, 0.1667, 0.1706], ["Ga", 0.3333, 0.5, 0.1706], ["Ga", 0.5, 0.8333, 0.1706], ["Ga", 0.5, 0.3333, 0.1706], ["Ga", 0.6667, 0.6667, 0.1706], ["Ga", 0.8333, 1.0, 0.1706], ["Ga", 0.6667, 0.1667, 0.1706], ["Ga", 0.8333, 0.5, 0.1706], ["Ga", 0.0, 0.8333, 0.1706], ["Ga", 1.0, 0.3333, 0.1706], ["N", 0.0, 0.5, 0.1846], ["N", 0.1667, 0.8333, 0.1846], ["N", 0.0, 0.0, 0.1846], ["N", 0.1667, 0.3333, 0.1846], ["N", 0.3333, 0.6667, 0.1846], ["N", 0.3333, 0.1667, 0.1846], ["N", 0.5, 0.5, 0.1846], ["N", 0.6667, 0.8333, 0.1846], ["N", 0.5, 0.0, 0.1846], ["N", 0.6667, 0.3333, 0.1846], ["N", 0.8333, 0.6667, 0.1846], ["N", 0.8333, 0.1667, 0.1846], ["Ga", 0.0, 0.5, 0.2274], ["Ga", 0.1667, 0.8333, 0.2274], ["Ga", 0.0, 0.0, 0.2274], ["Ga", 0.1667, 0.3333, 0.2274], ["Ga", 0.3333, 0.6667, 0.2274], ["Ga", 0.3333, 0.1667, 0.2274], ["Ga", 0.5, 0.5, 0.2274], ["Ga", 0.6667, 0.8333, 0.2274], ["Ga", 0.5, 0.0, 0.2274], ["Ga", 0.6667, 0.3333, 0.2274], ["Ga", 0.8333, 0.6667, 0.2274], ["Ga", 0.8333, 0.1667, 0.2274], ["N", 0.1667, 0.6667, 0.2415], ["N", 0.3333, 1.0, 0.2415], ["N", 0.1667, 0.1667, 0.2415], ["N", 0.3333, 0.5, 0.2415], ["N", 0.5, 0.8333, 0.2415], ["N", 0.5, 0.3333, 0.2415], ["N", 0.6667, 0.6667, 0.2415], ["N", 0.8333, 1.0, 0.2415], ["N", 0.6667, 0.1667, 0.2415], ["N", 0.8333, 0.5, 0.2415], ["N", 0.0, 0.8333, 0.2415], ["N", 1.0, 0.3333, 0.2415], ["H", 0.3333, 1.0, 0.2638], ["H", 0.1667, 0.1667, 0.2638], ["H", 0.3333, 0.5, 0.2638], ["H", 0.5, 0.8333, 0.2638], ["H", 0.6667, 0.6667, 0.2638], ["H", 0.6667, 0.1667, 0.2638], ["H", 0.8333, 0.5, 0.2638], ["H", 0.0, 0.8333, 0.2638], ["H", 1.0, 0.3333, 0.2638], ["Ta", 0.7984, 0.7348, 0.8287], ["Al", 0.5555, 0.355, 0.7931], ["Al", 0.8488, 0.072, 0.8301], ["O", 0.356, 0.6714, 0.9617], ["O", 0.7459, 0.9807, 0.9028], ["Al", 0.186, 0.7263, 0.6643], ["Ta", 0.0711, 0.8026, 0.7361], ["O", 0.2184, 0.484, 0.9178], ["Al", 0.0919, 0.0597, 0.7854], ["N", 0.6906, 0.6354, 0.8615], ["O", 0.4549, 0.4666, 0.6536], ["O", 0.5165, 0.3657, 0.8346], ["O", 0.003, 0.8215, 0.846], ["N", 0.3222, 0.3947, 0.7066], ["Ta", 0.9832, 0.4033, 0.8572], ["O", 0.3297, 0.0507, 0.8563], ["O", 0.3795, 0.5902, 0.8147], ["N", 0.3095, 0.6645, 0.6543], ["O", 0.1451, 0.341, 0.655], ["O", 0.2519, 0.2606, 0.8494], ["O", 0.6582, 0.3312, 0.9585], ["Ta", 0.4041, 0.5793, 0.9348], ["O", 0.8428, 0.0345, 0.75], ["O", 0.0317, 0.9035, 0.7645], ["O", 0.6391, 0.8008, 0.6567], ["O", 0.9809, 0.1091, 0.8042], ["O", 0.3095, 0.1666, 0.6578], ["O", 0.1825, 0.0245, 0.9124], ["O", 0.4074, 0.8603, 0.8162], ["O", 0.1101, 0.9889, 0.7087], ["O", 0.9839, 0.4351, 0.8142], ["Al", 0.9936, 0.1801, 0.6674], ["Ta", 0.9086, 0.5946, 0.6846], ["O", 0.0212, 0.5813, 0.6511], ["Ta", 0.4271, 0.8262, 0.743], ["O", 0.9168, 0.2136, 0.8539], ["Ta", 0.2012, 0.8692, 0.9211], ["Al", 0.3489, 0.1863, 0.8323], ["O", 0.4699, 0.1705, 0.8028], ["Al", 0.7509, 0.0209, 0.7183], ["O", 0.7437, 0.1022, 0.8045], ["Ta", 0.6912, 0.0456, 0.9376], ["O", 0.8115, 0.783, 0.9097], ["O", 0.1011, 0.1699, 0.7566], ["O", 0.7124, 0.3675, 0.7813], ["Al", 0.4809, 0.0791, 0.8808], ["N", 0.8225, 0.4197, 0.7039], ["Al", 0.4795, 0.4356, 0.7304], ["N", 0.5187, 0.3117, 0.7067], ["N", 0.9994, 0.9979, 0.9592], ["O", 0.1098, 0.2258, 0.9066], ["Al", 0.4023, 0.3293, 0.6784], ["O", 0.8326, 0.9264, 0.7024], ["O", 0.4841, 0.5036, 0.959], ["Al", 0.6374, 0.3043, 0.9222], ["Al", 0.0004, 0.0561, 0.7267], ["Al", 0.1859, 0.9152, 0.8373], ["N", 0.8812, 0.7118, 0.7136], ["Al", 0.1571, 0.0111, 0.671], ["O", 0.9515, 0.3718, 0.9011], ["Ta", 0.1557, 0.1406, 0.9404], ["O", 0.9356, 0.3303, 0.7589], ["O", 0.2011, 0.0451, 0.8112], ["N", 0.4846, 0.4378, 0.7705], ["O", 0.9768, 0.185, 0.7056], ["O", 0.841, 0.6931, 0.9576], ["Al", 0.94, 0.18, 0.7724], ["Ta", 0.3423, 0.6943, 0.8402], ["Ta", 0.6837, 0.8132, 0.8817], ["O", 0.2622, 0.852, 0.7414], ["O", 0.5122, 0.2549, 0.8915], ["Ta", 0.648, 0.2634, 0.6915], ["O", 0.0078, 0.6285, 0.7568], ["Ta", 0.2494, 0.4947, 0.6875], ["N", 0.032, 0.7154, 0.9054], ["O", 0.4992, 0.7665, 0.8628], ["O", 0.5392, 0.9956, 0.9618], ["Ta", 0.5517, 0.0501, 0.8087], ["O", 0.8693, 0.6189, 0.8069], ["N", 0.8547, 0.1906, 0.9556], ["O", 0.7139, 0.4819, 0.9071], ["O", 0.4468, 0.6924, 0.7626], ["O", 0.3411, 0.6832, 0.7066], ["N", 0.1863, 0.4996, 0.8595], ["O", 0.1513, 0.308, 0.9609], ["O", 0.3689, 0.9218, 0.9015], ["Ta", 0.2329, 0.3647, 0.8788], ["O", 0.1981, 0.8453, 0.9607], ["Ta", 0.7435, 0.7328, 0.6912], ["O", 0.5407, 0.7232, 0.9138], ["Al", 0.8524, 0.6468, 0.92], ["O", 0.5214, 0.9845, 0.7675], ["N", 0.7907, 0.8993, 0.8454], ["Ta", 0.9011, 0.4918, 0.7857], ["O", 0.1857, 0.7528, 0.8466], ["O", 0.8444, 0.167, 0.6532], ["N", 0.4887, 0.9755, 0.6581], ["O", 0.6529, 0.3088, 0.6526], ["O", 0.1698, 0.8729, 0.6522], ["Al", 0.9209, 0.3224, 0.7195], ["Al", 0.0213, 0.6902, 0.866], ["O", 0.5937, 0.6089, 0.7132], ["Ta", 0.5672, 0.4423, 0.8745], ["N", 0.8012, 0.6499, 0.6586], ["Al", 0.4935, 0.5953, 0.7858], ["O", 0.3153, 0.1795, 0.9612], ["O", 0.1048, 0.7184, 0.6979], ["O", 0.6373, 0.148, 0.911], ["O", 0.8996, 0.5158, 0.8602], ["N", 0.5684, 0.8976, 0.7132], ["O", 0.0819, 0.4516, 0.7039], ["O", 0.6663, 0.697, 0.8001], ["N", 0.4224, 0.4582, 0.8926], ["O", 0.7035, 0.8771, 0.9596], ["Al", 0.8366, 0.8491, 0.9462], ["O", 0.5785, 0.082, 0.8497], ["Ta", 0.4903, 0.8221, 0.6745], ["Ta", 0.0257, 0.361, 0.9369], ["O", 0.0249, 0.0406, 0.6544], ["O", 0.0193, 0.4927, 0.96], ["O", 0.7388, 0.1728, 0.7136]]}, "structure_after_r2scan": {"lattice_angstrom": [[9.567, 5.524, 0.0], [-9.567, 5.524, 0.0], [0.0, 0.0, 45.677]], "sites_fractional": [["Ga", 0.9996, 0.506, 0.6119], ["Ga", 0.1664, 0.8416, 0.6111], ["Ga", 0.9987, 0.0029, 0.6134], ["Ga", 0.167, 0.3391, 0.6137], ["Ga", 0.3321, 0.6684, 0.6131], ["Ga", 0.3322, 0.1697, 0.6151], ["Ga", 0.4942, 0.497, 0.6157], ["Ga", 0.6644, 0.8301, 0.6149], ["Ga", 0.5026, 0.0038, 0.6189], ["Ga", 0.6642, 0.3311, 0.6123], ["Ga", 0.8248, 0.6617, 0.6171], ["Ga", 0.8311, 0.1683, 0.6143], ["N", 0.1673, 0.6739, 0.5988], ["N", 0.3381, 0.0066, 0.6009], ["N", 0.1666, 0.1703, 0.6001], ["N", 0.3319, 0.5022, 0.5996], ["N", 0.5016, 0.8372, 0.6011], ["N", 0.4971, 0.3329, 0.6002], ["N", 0.662, 0.6635, 0.6011], ["N", 0.8302, 0.9976, 0.6007], ["N", 0.6644, 0.164, 0.6001], ["N", 0.8298, 0.501, 0.6], ["N", 0.9928, 0.832, 0.601], ["N", 0.9994, 0.338, 0.5999], ["Ga", 0.1674, 0.6676, 0.5566], ["Ga", 0.3361, 0.0021, 0.5579], ["Ga", 0.1673, 0.1675, 0.5574], ["Ga", 0.3335, 0.5003, 0.5573], ["Ga", 0.5008, 0.835, 0.5582], ["Ga", 0.4991, 0.3333, 0.5576], ["Ga", 0.666, 0.6661, 0.5582], ["Ga", 0.8324, 0.9993, 0.5577], ["Ga", 0.6657, 0.1651, 0.5577], ["Ga", 0.8326, 0.5006, 0.5574], ["Ga", 0.9978, 0.8324, 0.5577], ["Ga", 0.9999, 0.3337, 0.5574], ["N", 0.0, 0.5, 0.5434], ["N", 0.1667, 0.8333, 0.5434], ["N", 0.0, 0.0, 0.5434], ["N", 0.1667, 0.3333, 0.5434], ["N", 0.3333, 0.6667, 0.5434], ["N", 0.3333, 0.1667, 0.5434], ["N", 0.5, 0.5, 0.5434], ["N", 0.6667, 0.8333, 0.5434], ["N", 0.5, 0.0, 0.5434], ["N", 0.6667, 0.3333, 0.5434], ["N", 0.8333, 0.6667, 0.5434], ["N", 0.8333, 0.1667, 0.5434], ["Ga", 0.0, 0.5, 0.5005], ["Ga", 0.1667, 0.8333, 0.5005], ["Ga", 0.0, 0.0, 0.5005], ["Ga", 0.1667, 0.3333, 0.5005], ["Ga", 0.3333, 0.6667, 0.5005], ["Ga", 0.3333, 0.1667, 0.5005], ["Ga", 0.5, 0.5, 0.5005], ["Ga", 0.6667, 0.8333, 0.5005], ["Ga", 0.5, 0.0, 0.5005], ["Ga", 0.6667, 0.3333, 0.5005], ["Ga", 0.8333, 0.6667, 0.5005], ["Ga", 0.8333, 0.1667, 0.5005], ["N", 0.1667, 0.6667, 0.4865], ["N", 0.3333, 1.0, 0.4865], ["N", 0.1667, 0.1667, 0.4865], ["N", 0.3333, 0.5, 0.4865], ["N", 0.5, 0.8333, 0.4865], ["N", 0.5, 0.3333, 0.4865], ["N", 0.6667, 0.6667, 0.4865], ["N", 0.8333, 1.0, 0.4865], ["N", 0.6667, 0.1667, 0.4865], ["N", 0.8333, 0.5, 0.4865], ["N", 0.0, 0.8333, 0.4865], ["N", 1.0, 0.3333, 0.4865], ["Ga", 0.1667, 0.6667, 0.4437], ["Ga", 0.3333, 1.0, 0.4437], ["Ga", 0.1667, 0.1667, 0.4437], ["Ga", 0.3333, 0.5, 0.4437], ["Ga", 0.5, 0.8333, 0.4437], ["Ga", 0.5, 0.3333, 0.4437], ["Ga", 0.6667, 0.6667, 0.4437], ["Ga", 0.8333, 1.0, 0.4437], ["Ga", 0.6667, 0.1667, 0.4437], ["Ga", 0.8333, 0.5, 0.4437], ["Ga", 0.0, 0.8333, 0.4437], ["Ga", 1.0, 0.3333, 0.4437], ["N", 0.0, 0.5, 0.4297], ["N", 0.1667, 0.8333, 0.4297], ["N", 0.0, 0.0, 0.4297], ["N", 0.1667, 0.3333, 0.4297], ["N", 0.3333, 0.6667, 0.4297], ["N", 0.3333, 0.1667, 0.4297], ["N", 0.5, 0.5, 0.4297], ["N", 0.6667, 0.8333, 0.4297], ["N", 0.5, 0.0, 0.4297], ["N", 0.6667, 0.3333, 0.4297], ["N", 0.8333, 0.6667, 0.4297], ["N", 0.8333, 0.1667, 0.4297], ["Ga", 0.0, 0.5, 0.3868], ["Ga", 0.1667, 0.8333, 0.3868], ["Ga", 0.0, 0.0, 0.3868], ["Ga", 0.1667, 0.3333, 0.3868], ["Ga", 0.3333, 0.6667, 0.3868], ["Ga", 0.3333, 0.1667, 0.3868], ["Ga", 0.5, 0.5, 0.3868], ["Ga", 0.6667, 0.8333, 0.3868], ["Ga", 0.5, 0.0, 0.3868], ["Ga", 0.6667, 0.3333, 0.3868], ["Ga", 0.8333, 0.6667, 0.3868], ["Ga", 0.8333, 0.1667, 0.3868], ["N", 0.1667, 0.6667, 0.3728], ["N", 0.3333, 1.0, 0.3728], ["N", 0.1667, 0.1667, 0.3728], ["N", 0.3333, 0.5, 0.3728], ["N", 0.5, 0.8333, 0.3728], ["N", 0.5, 0.3333, 0.3728], ["N", 0.6667, 0.6667, 0.3728], ["N", 0.8333, 1.0, 0.3728], ["N", 0.6667, 0.1667, 0.3728], ["N", 0.8333, 0.5, 0.3728], ["N", 0.0, 0.8333, 0.3728], ["N", 1.0, 0.3333, 0.3728], ["H", 0.3333, 1.0, 0.3505], ["H", 0.1667, 0.1667, 0.3505], ["H", 0.3333, 0.5, 0.3505], ["H", 0.5, 0.8333, 0.3505], ["H", 0.6667, 0.6667, 0.3505], ["H", 0.6667, 0.1667, 0.3505], ["H", 0.8333, 0.5, 0.3505], ["H", 0.0, 0.8333, 0.3505], ["H", 1.0, 0.3333, 0.3505], ["Ga", 0.0034, 0.4987, 0.0002], ["Ga", 0.1703, 0.833, 0.0007], ["Ga", 0.9996, 0.9972, 0.0011], ["Ga", 0.1667, 0.3277, 0.0017], ["Ga", 0.3356, 0.665, 0.0005], ["Ga", 0.3356, 0.1666, 0.0011], ["Ga", 0.499, 0.4959, 0.9998], ["Ga", 0.6677, 0.8362, 0.0003], ["Ga", 0.5041, 0.9989, 0.0009], ["Ga", 0.6657, 0.3289, 0.9976], ["Ga", 0.8347, 0.6636, 0.9986], ["Ga", 0.8371, 0.1682, 0.9986], ["N", 0.1689, 0.6653, 0.014], ["N", 0.3374, 0.0002, 0.0139], ["N", 0.1668, 0.1623, 0.0153], ["N", 0.3328, 0.4962, 0.0143], ["N", 0.5009, 0.8306, 0.0148], ["N", 0.5027, 0.3327, 0.0139], ["N", 0.6679, 0.6662, 0.0126], ["N", 0.8349, 0.0017, 0.0145], ["N", 0.6708, 0.1674, 0.0139], ["N", 0.8344, 0.4979, 0.0123], ["N", 0.0007, 0.8291, 0.0139], ["N", 0.0016, 0.3322, 0.0144], ["Ga", 0.167, 0.6663, 0.0568], ["Ga", 0.3342, 0.0003, 0.0568], ["Ga", 0.1666, 0.166, 0.0574], ["Ga", 0.3334, 0.4995, 0.0569], ["Ga", 0.5003, 0.8331, 0.0571], ["Ga", 0.5009, 0.3335, 0.0565], ["Ga", 0.667, 0.6668, 0.0561], ["Ga", 0.8335, 0.001, 0.0568], ["Ga", 0.6678, 0.1674, 0.0564], ["Ga", 0.833, 0.4995, 0.0559], ["Ga", 0.9998, 0.8325, 0.0567], ["Ga", 0.9996, 0.3326, 0.0569], ["N", 0.0, 0.5, 0.0709], ["N", 0.1667, 0.8333, 0.0709], ["N", 0.0, 0.0, 0.0709], ["N", 0.1667, 0.3333, 0.0709], ["N", 0.3333, 0.6667, 0.0709], ["N", 0.3333, 0.1667, 0.0709], ["N", 0.5, 0.5, 0.0709], ["N", 0.6667, 0.8333, 0.0709], ["N", 0.5, 0.0, 0.0709], ["N", 0.6667, 0.3333, 0.0709], ["N", 0.8333, 0.6667, 0.0709], ["N", 0.8333, 0.1667, 0.0709], ["Ga", 0.0, 0.5, 0.1137], ["Ga", 0.1667, 0.8333, 0.1137], ["Ga", 0.0, 0.0, 0.1137], ["Ga", 0.1667, 0.3333, 0.1137], ["Ga", 0.3333, 0.6667, 0.1137], ["Ga", 0.3333, 0.1667, 0.1137], ["Ga", 0.5, 0.5, 0.1137], ["Ga", 0.6667, 0.8333, 0.1137], ["Ga", 0.5, 0.0, 0.1137], ["Ga", 0.6667, 0.3333, 0.1137], ["Ga", 0.8333, 0.6667, 0.1137], ["Ga", 0.8333, 0.1667, 0.1137], ["N", 0.1667, 0.6667, 0.1277], ["N", 0.3333, 1.0, 0.1277], ["N", 0.1667, 0.1667, 0.1277], ["N", 0.3333, 0.5, 0.1277], ["N", 0.5, 0.8333, 0.1277], ["N", 0.5, 0.3333, 0.1277], ["N", 0.6667, 0.6667, 0.1277], ["N", 0.8333, 1.0, 0.1277], ["N", 0.6667, 0.1667, 0.1277], ["N", 0.8333, 0.5, 0.1277], ["N", 0.0, 0.8333, 0.1277], ["N", 1.0, 0.3333, 0.1277], ["Ga", 0.1667, 0.6667, 0.1706], ["Ga", 0.3333, 1.0, 0.1706], ["Ga", 0.1667, 0.1667, 0.1706], ["Ga", 0.3333, 0.5, 0.1706], ["Ga", 0.5, 0.8333, 0.1706], ["Ga", 0.5, 0.3333, 0.1706], ["Ga", 0.6667, 0.6667, 0.1706], ["Ga", 0.8333, 1.0, 0.1706], ["Ga", 0.6667, 0.1667, 0.1706], ["Ga", 0.8333, 0.5, 0.1706], ["Ga", 0.0, 0.8333, 0.1706], ["Ga", 1.0, 0.3333, 0.1706], ["N", 0.0, 0.5, 0.1846], ["N", 0.1667, 0.8333, 0.1846], ["N", 0.0, 0.0, 0.1846], ["N", 0.1667, 0.3333, 0.1846], ["N", 0.3333, 0.6667, 0.1846], ["N", 0.3333, 0.1667, 0.1846], ["N", 0.5, 0.5, 0.1846], ["N", 0.6667, 0.8333, 0.1846], ["N", 0.5, 0.0, 0.1846], ["N", 0.6667, 0.3333, 0.1846], ["N", 0.8333, 0.6667, 0.1846], ["N", 0.8333, 0.1667, 0.1846], ["Ga", 0.0, 0.5, 0.2274], ["Ga", 0.1667, 0.8333, 0.2274], ["Ga", 0.0, 0.0, 0.2274], ["Ga", 0.1667, 0.3333, 0.2274], ["Ga", 0.3333, 0.6667, 0.2274], ["Ga", 0.3333, 0.1667, 0.2274], ["Ga", 0.5, 0.5, 0.2274], ["Ga", 0.6667, 0.8333, 0.2274], ["Ga", 0.5, 0.0, 0.2274], ["Ga", 0.6667, 0.3333, 0.2274], ["Ga", 0.8333, 0.6667, 0.2274], ["Ga", 0.8333, 0.1667, 0.2274], ["N", 0.1667, 0.6667, 0.2415], ["N", 0.3333, 1.0, 0.2415], ["N", 0.1667, 0.1667, 0.2415], ["N", 0.3333, 0.5, 0.2415], ["N", 0.5, 0.8333, 0.2415], ["N", 0.5, 0.3333, 0.2415], ["N", 0.6667, 0.6667, 0.2415], ["N", 0.8333, 1.0, 0.2415], ["N", 0.6667, 0.1667, 0.2415], ["N", 0.8333, 0.5, 0.2415], ["N", 0.0, 0.8333, 0.2415], ["N", 1.0, 0.3333, 0.2415], ["H", 0.3333, 1.0, 0.2638], ["H", 0.1667, 0.1667, 0.2638], ["H", 0.3333, 0.5, 0.2638], ["H", 0.5, 0.8333, 0.2638], ["H", 0.6667, 0.6667, 0.2638], ["H", 0.6667, 0.1667, 0.2638], ["H", 0.8333, 0.5, 0.2638], ["H", 0.0, 0.8333, 0.2638], ["H", 1.0, 0.3333, 0.2638], ["Ta", 0.7911, 0.7134, 0.8279], ["Al", 0.551, 0.3319, 0.7927], ["Al", 0.8516, 0.0562, 0.8293], ["O", 0.3555, 0.6574, 0.9608], ["O", 0.7364, 0.9644, 0.9029], ["Al", 0.1804, 0.711, 0.6647], ["Ta", 0.0669, 0.7825, 0.7356], ["O", 0.2134, 0.4674, 0.9173], ["Al", 0.0895, 0.0404, 0.7847], ["N", 0.6816, 0.6188, 0.8612], ["O", 0.4499, 0.4602, 0.6542], ["O", 0.5135, 0.3458, 0.8346], ["O", 0.9956, 0.7983, 0.8454], ["N", 0.3242, 0.3785, 0.7066], ["Ta", 0.9764, 0.3835, 0.8564], ["O", 0.3199, 0.0318, 0.8569], ["O", 0.38, 0.5693, 0.8164], ["N", 0.3162, 0.6696, 0.6544], ["O", 0.149, 0.3341, 0.6547], ["O", 0.2491, 0.244, 0.8491], ["O", 0.6544, 0.3185, 0.9585], ["Ta", 0.4011, 0.5604, 0.9341], ["O", 0.8475, 0.0234, 0.7504], ["O", 0.0269, 0.8861, 0.7634], ["O", 0.6391, 0.7961, 0.6569], ["O", 0.9842, 0.0994, 0.8031], ["O", 0.3098, 0.1577, 0.6573], ["O", 0.1744, 0.0061, 0.9127], ["O", 0.4033, 0.8396, 0.8169], ["O", 0.11, 0.9721, 0.7082], ["O", 0.9764, 0.4147, 0.8138], ["Al", 0.9982, 0.1737, 0.6673], ["Ta", 0.9022, 0.5744, 0.6838], ["O", 0.02, 0.5674, 0.6507], ["Ta", 0.4214, 0.8033, 0.7434], ["O", 0.9223, 0.1954, 0.8541], ["Ta", 0.1955, 0.8522, 0.9211], ["Al", 0.3429, 0.166, 0.832], ["O", 0.4618, 0.1487, 0.803], ["Al", 0.7515, 0.0057, 0.7191], ["O", 0.7351, 0.0793, 0.8065], ["Ta", 0.6863, 0.0351, 0.9374], ["O", 0.8142, 0.7753, 0.9089], ["O", 0.1069, 0.1539, 0.7556], ["O", 0.7055, 0.339, 0.7809], ["Al", 0.472, 0.0627, 0.8811], ["N", 0.8207, 0.3965, 0.701], ["Al", 0.4788, 0.4134, 0.7304], ["N", 0.5186, 0.2905, 0.7058], ["N", 0.9932, 0.9867, 0.9593], ["O", 0.1009, 0.2073, 0.9066], ["Al", 0.4073, 0.3189, 0.6779], ["O", 0.8329, 0.91, 0.7032], ["O", 0.4753, 0.4838, 0.9596], ["Al", 0.6311, 0.2918, 0.9221], ["Al", 0.0007, 0.0374, 0.7259], ["Al", 0.179, 0.8949, 0.8376], ["N", 0.8771, 0.6906, 0.7139], ["Al", 0.1584, 0.0013, 0.6708], ["O", 0.9451, 0.3544, 0.9008], ["Ta", 0.1503, 0.1258, 0.9402], ["O", 0.9396, 0.3177, 0.7576], ["O", 0.1938, 0.0239, 0.8114], ["N", 0.4805, 0.4163, 0.7707], ["O", 0.9786, 0.1694, 0.7053], ["O", 0.8333, 0.683, 0.9574], ["Al", 0.9588, 0.1752, 0.77], ["Ta", 0.3386, 0.6748, 0.8407], ["Ta", 0.6819, 0.7998, 0.8808], ["O", 0.2582, 0.8306, 0.7416], ["O", 0.5028, 0.2383, 0.8922], ["Ta", 0.6389, 0.2339, 0.6889], ["O", 0.0041, 0.6121, 0.7573], ["Ta", 0.2573, 0.4831, 0.6873], ["N", 0.0263, 0.6986, 0.9055], ["O", 0.4935, 0.75, 0.8642], ["O", 0.5357, 0.9883, 0.9619], ["Ta", 0.5471, 0.0299, 0.809], ["O", 0.8566, 0.5916, 0.8066], ["N", 0.851, 0.1801, 0.9555], ["O", 0.706, 0.4687, 0.9071], ["O", 0.4327, 0.6664, 0.7635], ["O", 0.3438, 0.6705, 0.7064], ["N", 0.1782, 0.481, 0.8595], ["O", 0.1458, 0.2945, 0.961], ["O", 0.3657, 0.9069, 0.9024], ["Ta", 0.2229, 0.3439, 0.8782], ["O", 0.1902, 0.8325, 0.9609], ["Ta", 0.7407, 0.7163, 0.6922], ["O", 0.5469, 0.6994, 0.9143], ["Al", 0.8464, 0.6346, 0.9196], ["O", 0.5167, 0.9611, 0.768], ["N", 0.7906, 0.8819, 0.8449], ["Ta", 0.8937, 0.4681, 0.7846], ["O", 0.1816, 0.734, 0.8472], ["O", 0.8507, 0.1656, 0.6532], ["N", 0.5146, 0.9954, 0.6613], ["O", 0.6478, 0.3051, 0.6518], ["O", 0.1727, 0.8629, 0.6527], ["Al", 0.9196, 0.3082, 0.7177], ["Al", 0.0152, 0.6692, 0.8658], ["O", 0.5923, 0.5874, 0.7139], ["Ta", 0.5594, 0.4245, 0.8741], ["N", 0.7964, 0.6377, 0.6587], ["Al", 0.4869, 0.5727, 0.786], ["O", 0.3094, 0.1658, 0.9613], ["O", 0.0985, 0.698, 0.6981], ["O", 0.6337, 0.1373, 0.9108], ["O", 0.8918, 0.4954, 0.8602], ["N", 0.5697, 0.8766, 0.7142], ["O", 0.0885, 0.4355, 0.7038], ["O", 0.6607, 0.6792, 0.7994], ["N", 0.4124, 0.4376, 0.8924], ["O", 0.6997, 0.8685, 0.9597], ["Al", 0.8304, 0.8391, 0.9452], ["O", 0.5684, 0.0648, 0.8501], ["Ta", 0.4959, 0.8237, 0.6749], ["Ta", 0.0222, 0.3493, 0.9364], ["O", 0.027, 0.0328, 0.6545], ["O", 0.0184, 0.4821, 0.9598], ["O", 0.7379, 0.1551, 0.7131]]}, "definitions": "The barrier for holes is the channel's valence edge less the insulator's, and that for electrons is the insulator's conduction edge less the channel's. By our own rule, the glass's valence edge passes over one filled level for every 20 anions, which in oxides usually puts it 0.2 to 0.7 eV under the highest, and with nitrogen can put it further. Its conduction edge passes over up to as many empty levels that are spread over fewer than ten atoms.", "notes_on_the_results": {"known_limit": "Against 12 measured cases on GaN and SiC, ten of this method's conduction edges were within about 0.8 eV, as often high as low. MgO's was about 3 eV too low, and that of an oxide of Al and Ti 1.5 eV too high. So a change in the barrier for electrons between insulators was no better than predicting none. "}, "run_times": ["r²SCAN and HSE06 on the channel's crystal (4 atoms): 11 s on 16 vCPUs (Intel Xeon).", "melt, quench and vibrations of the glass with PET-MAD, 6 runs (107 atoms): 2,196 to 2,547 s each on 4 vCPUs (AMD EPYC).", "r²SCAN relaxation of the glass in the DFT code, 6 runs (107 atoms): 166 to 390 s each on 16 vCPUs (AMD EPYC, Intel Xeon).", "levels of the glass in the DFT code, once with HSE06 and twice with dielectric-dependent PBE0, 6 runs (107 atoms): 155 to 775 s each on 16 vCPUs (AMD EPYC, Intel Xeon).", "melt and quench of the insulator on the channel with PET-MAD, 10 runs (289 atoms): 1,052 to 3,709 s each on 16 vCPUs (AMD EPYC, Intel Xeon).", "r²SCAN relaxation of the stack in the DFT code, 10 runs (379 atoms): 379 to 1,660 s each on 16 vCPUs (AMD EPYC, Intel Xeon)."]}